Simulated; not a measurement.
{"formula": "CrMn2InN", "space_group": "P4/mmm", "property": "plasma frequency and Fermi velocity", "method": {"name": "r²SCAN", "program": "The DFT code and BoltzTraP2 26.3.1", "known_error": "In our tests on 28 metals, its plasma frequencies missed the measured ones by 13% in the median and were mostly too high, most of all in the magnets Fe and FeSn, at 1.7 and 2.6 times the measured."}, "notes": ["BoltzTraP2 interpolated the bands from 160 irreducible k-points. The sums over the Fermi surface are at 300 K, without spin–orbit coupling. The plasma frequency is Drude's, unscreened. All electrons are taken to have one mean free path λ, which isn't calculated. Correlations that make electrons heavier are left out.", "These are the figures of the magnetic order that is given, and can change much with that order.", "The remaining notes are on the crystal's structure and ground state.", "A non-collinear magnetic order, of which none was calculated, may be lower.", "r²SCAN can give a metal moments that are too large, or that the real one lacks, and can choose the wrong order.", "r²SCAN's large moments on Mn made several metals' volumes over 5% too large in our tests."], "caution": "The crystal's structure or ground state is in some doubt; see the notes after the results.", "values": {"plasma_frequency_eV": 2.24, "rms_fermi_velocity_1e5_m_per_s": 2.31, "resistivity_times_mean_free_path_1e-16_ohm_m2": 25.4, "lowest_plasma_frequency_eV": 2.18, "highest_plasma_frequency_eV": 2.35, "resistivity_times_mean_free_path_along_best_axis_1e-16_ohm_m2": 20.4, "resistivity_times_mean_free_path_along_worst_axis_1e-16_ohm_m2": 28.9}, "structure": {"cell": {"a": 4.082, "c": 4.048}, "sites": [["Cr", "1a", 0, 0, 0], ["Mn", "2e", 0, 0.5, 0.5], ["In", "1c", 0.5, 0.5, 0], ["N", "1b", 0, 0, 0.5]], "relaxed_in": "r²SCAN", "starting_structure": "a calculated one from the Alexandria database"}, "ground_state": {"method": "r²SCAN", "program": "dft", "energy_above_hull_meV_per_atom": 52, "magnetic_order": "antiferromagnetic"}, "notes_on_the_results": {"notes": ["The plasma frequency is 2.18 eV in the ab plane and 2.35 along c, with a root mean square of 2.24. On their own k-mesh, these sums have 0.49 states per eV and atom at the Fermi level.", "The resistivity times λ is 28.9 × 10⁻¹⁶ Ω m² in the ab plane and 20.4 along c, with a harmonic mean of 25.4.", "The remaining notes are on the crystal's structure and ground state.", "In its magnetic order, a distortion shifts atoms by up to 0.05 Å, which is averaged out in the structure that is given."]}, "run_times": {"this_property": ["r²SCAN single point with band energies, 3 runs (10 atoms, 648 k-points, spin-polarised): from 15 s (bands at 160 k-points) to 22 s (bands at 320 k-points) on 16 vCPUs, summing to 59 s.", "BoltzTraP2, band interpolation and Boltzmann transport, 2 runs (10 atoms): 5 s (10 bands, 65 irreducible k-points) and 6 s (12 bands, 160 irreducible k-points) on 4 vCPUs (AMD EPYC).", "Together these used 16 vCPU-minutes."]}}